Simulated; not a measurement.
{"formula": "BaFe2Se3", "space_group": "Pnma", "property": "relaxed structure and ground state", "method": {"name": "BEEF-vdW", "program": "VASP 6.6.1", "in_general": "The crystal is relaxed with density functional theory in VASP, a plane-wave PAW code, using BEEF-vdW, a nonlocal van der Waals functional that was trained on molecules, solids and surfaces, with spin. DFT starts from a learned potential's guess (PET-MAD or PET-OMat) where that lies near the starting structure, and from the starting structure too where the guess goes far. A few collinear magnetic orders are tried wherever a moment survives, and the relaxation keeps the starting symmetry unless such an order lowers it. All this is at 0 K, for perfectly ordered crystals, without zero-point energy, spin–orbit coupling or a Hubbard U. VASP gives the energies, forces and stresses, and our own optimiser moves the atoms and the cell, with the stress corrected for the finite cutoff."}, "values": {"volume_Å3_per_atom": 26.08, "density_g_per_cm3": 5.16, "formation_energy_eV_per_atom": -0.888, "band_gap_eV": 0.49, "least_direct_gap_eV": 0.49, "magnetic_order": "antiferromagnetic", "net_spin_moment_μB_per_formula_unit": 0.0, "largest_atomic_spin_moment_μB": 2.96}, "structure": {"cell": {"a": 12.289, "b": 5.437, "c": 9.37}, "sites": [["Ba", "4c", 0.1813, 0.25, 0.0243], ["Fe", "8d", 0.0105, 0.0001, 0.3439], ["Se", "4c", 0.114, 0.25, 0.5144], ["Se", "4c", 0.3483, 0.25, 0.7364], ["Se", "4c", 0.4085, 0.25, 0.3244]], "relaxed_in": "BEEF-vdW", "starting_structure": "a measured one from the Crystallography Open Database", "before_relaxation": {"space_group": "Pnma", "cell": {"a": 12, "b": 5.471, "c": 9.216}, "sites": [["Ba", "4c", 0.1841, 0.25, 0.0106], ["Fe", "8d", 0.0053, 0.0007, 0.3546], ["Se", "4c", 0.1273, 0.25, 0.5071], ["Se", "4c", 0.3569, 0.25, 0.7305], ["Se", "4c", 0.3981, 0.25, 0.3174]]}}, "measured": ["Measured at 300 K: a = 12.000 Å, b = 5.471 Å and c = 9.216 Å (Caron et al., Physical Review B, 2011; COD 1504313). The relaxed volume is 3.5% larger. In the measured cell, the relaxed fractional coordinates put every atom within 0.18 Å of its measured place. One Ba atom's 2 nearest Fe in the measured crystal lie at a mean of 4.06 Å, and in the relaxed one the same atoms lie at a mean of 3.90 Å. Either the calculation or the measurement may be at fault, since published coordinates are often much less sure than the cell."], "notes_on_the_results": {"notes": ["Relaxed BaFe₂Se₃: space group Pnma, 24 atoms in the primitive cell, 26.08 Å³ per atom, 5.16 g/cm³", "Neighbours: Ba has 9 Se at 3.39 to 3.96 Å and 2 Fe at 3.90 Å [2 more Se at 4.67 to 4.77 Å]. Fe has 4 Se at 2.42 to 2.45 Å and 3 Fe (2 at 2.72 and 1 at 2.94 Å) [FeSe₄ tetrahedron, angles 102 to 114°]. Se1 has 4 Fe (2 at 2.44 and 2 at 2.45 Å) and 2 Ba at 3.71 Å. Se2 has 2 Fe at 2.42 Å (68° apart) and 3 Ba at 3.39 Å. Se3 has 2 Fe at 2.43 Å (68° apart) and 4 Ba (2 at 3.48, 1 at 3.64 and 1 at 3.96 Å).", "Formation energy: −0.888 eV per atom, from bcc Ba (space group Im-3m), ferromagnetic bcc Fe (space group Im-3m) and trigonal Se (space group P3_121).", "Magnetism: antiferromagnetic, with no net moment. Spins are parallel out to 2.72 Å, and opposed in all of the Fe–Fe pairs at 2.94 Å and in all at 4.00 Å. The spins form alternating (101) layers, 2.3 to 5.1 Å apart. The moments within atomic spheres, whose radii are about 0.4 of each atom's shortest bond and so grow with it, are Fe ±2.96, Se2 ±0.13, Se3 ±0.13 μB.", "This is the lowest state found from 34 collinear starts. On one structure close to the final one, rougher runs with fewer k-points give the states these energies in meV per Fe, by the share of Fe–Fe pairs that are opposed: this order (none at 2.72 Å, all at 2.94 Å and all at 6.39 Å), −226; none at 2.72 Å, all at 2.94 Å and half at 6.39 Å, −225; none at 2.72 Å, all at 2.94 Å and none at 6.39 Å, −224; all at 2.72 Å, none at 2.94 Å and none at 6.39 Å, −167; parallel, 0. With each relaxed and with the full k-points, this state lies 114 meV per Fe below parallel spins. The list leaves out further states, from −53 up. In the list, the states at −167 and 0 are metals.", "Band gap (BEEF-vdW): 0.49 eV, direct, at Γ."]}, "run_times": {"this_calculation": ["VASP, BEEF-vdW single point, 40 runs: from 3.4 min (24 atoms, 8 k-points, spin-polarised, light settings) to 48 min (48 atoms, 20 k-points, spin-polarised, light settings) on 32 vCPUs, summing to 9.2 h.", "The learned potential PET-OMat, finite-difference Hessian to precondition DFT's relaxation, 8 runs: from 10 s to 16 s (both of those: 24 atoms) on 4 vCPUs, summing to 97 s.", "VASP, BEEF-vdW relaxation, 8 runs: from 13 min (24 atoms, 40 k-points, 3 steps) to 3.8 h (48 atoms, 15 k-points, spin-polarised, 8 steps) on 32 vCPUs, summing to 10 h.", "VASP, BEEF-vdW single point with band energies (24 atoms, 36 k-points, bands at 71 k-points, spin-polarised): 46 min on 32 vCPUs (AMD EPYC).", "Together these used 649 vCPU-hours."]}}